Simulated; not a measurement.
{"formula": "Sr2Pt3O8", "space_group": "R-3m", "property": "phonon spectrum", "method": {"name": "harmonic phonons by finite displacements in r²SCAN", "program": "The DFT code for the forces and phonopy 4.13 for the interpolation, with our own scripts for the force constants and sums", "known_error": "In our tests of r²SCAN on insulators without moments, the highest optical frequency at Γ, without any longitudinal shift, was typically 1.3% from the measured one (91 crystals) and the entropy at 298 K 1.2% (62), with nine in ten within about 6 and 4%, but one soft polar mode was 30% too low."}, "notes": ["The force constants are from frozen waves at 4 distinct wavevectors, on a superlattice that is at least 12 Å across.", "The LO–TO splitting is from Born charges and ε∞ found by perturbation theory with r²SCAN.", "The optical frequencies at Γ are without the shift of the longitudinal modes.", "The sums over the modes are given whether or not the crystal survives to each temperature, and leave out anharmonicity and thermal expansion.", "An instability between the calculated wavevectors could be missed, as could a weak one to a uniform strain.", "The Debye temperature is that of a Debye spectrum with the same mean frequency, and can lie far from the usual one, which rests on the sound waves.", "Wavevectors q are in the reciprocal axes of the conventional cell.", "The values leave out spin–orbit coupling."], "caution": "Some of these results are doubtful; see the notes after them.", "values": {"has_imaginary_modes": false, "highest_frequency_cm-1": 659, "optical_frequencies_at_gamma_cm-1": [128, 140, 140, 140, 154, 154, 172, 172, 173, 240, 240, 260, 260, 287, 372, 375, 375, 422, 453, 484, 488, 488, 505, 505, 511, 511, 546, 553, 553, 564, 585, 585, 598, 598, 605, 620], "highest_longitudinal_frequency_at_gamma_cm-1": 658, "frequencies_at_zone_boundary_cm-1": {"q = (0, 1/2, 1)": [52, 72, 88, 125, 128, 131, 136, 137, 147, 170, 189, 192, 192, 195, 261, 280, 317, 337, 375, 386, 404, 456, 470, 488, 500, 517, 521, 526, 535, 543, 555, 560, 565, 591, 603, 607, 613, 617, 629], "q = (0, 0, 3/2)": [53, 53, 99, 101, 101, 128, 128, 138, 138, 176, 176, 185, 245, 245, 265, 265, 285, 379, 379, 403, 414, 449, 479, 479, 480, 505, 505, 508, 508, 547, 557, 557, 573, 580, 580, 608, 608, 624, 659], "q = (1/2, 0, 1/2)": [78, 81, 83, 88, 126, 133, 137, 151, 170, 175, 177, 179, 192, 198, 265, 284, 316, 331, 374, 390, 402, 460, 476, 494, 502, 519, 522, 526, 534, 542, 546, 557, 579, 592, 594, 599, 606, 619, 625]}, "dispersion_cm-1": {"(ζ, 0, 0)": {"ζ = 0": [0, 0, 0, 128, 140, 140, 145, 154, 155, 172, 172, 173, 240, 243, 260, 260, 287, 372, 375, 376, 422, 453, 484, 488, 491, 505, 505, 511, 546, 553, 553, 564, 580, 585, 585, 598, 605, 620, 633], "ζ = 3/4*": [62, 65, 93, 98, 119, 130, 132, 139, 146, 169, 179, 182, 226, 228, 272, 277, 282, 364, 378, 388, 411, 458, 470, 487, 489, 505, 522, 525, 540, 541, 551, 556, 561, 584, 590, 607, 611, 621, 640], "ζ = 3/2": [52, 72, 88, 125, 128, 131, 136, 137, 147, 170, 189, 192, 192, 195, 261, 280, 317, 337, 375, 386, 404, 456, 470, 488, 500, 517, 521, 526, 535, 543, 555, 560, 565, 591, 603, 607, 613, 617, 629]}, "(ζ, ζ, 0)": {"ζ = 0": [0, 0, 0, 128, 140, 140, 145, 154, 155, 172, 172, 173, 240, 243, 260, 260, 287, 372, 375, 376, 422, 453, 484, 488, 491, 505, 505, 511, 546, 553, 553, 564, 580, 585, 585, 598, 605, 620, 633], "ζ = 1/3*": [78, 79, 81, 116, 121, 134, 138, 147, 154, 157, 170, 188, 194, 233, 236, 292, 322, 322, 373, 394, 395, 458, 492, 494, 512, 513, 519, 521, 522, 547, 553, 554, 581, 591, 595, 598, 611, 613, 628], "ζ = 1/2": [52, 72, 88, 125, 128, 131, 136, 137, 147, 170, 189, 192, 192, 195, 261, 280, 317, 337, 375, 386, 404, 456, 470, 488, 500, 517, 521, 526, 535, 543, 555, 560, 565, 591, 603, 607, 613, 617, 629]}, "(0, 0, ζ)": {"ζ = 0": [0, 0, 0, 128, 140, 140, 140, 154, 154, 172, 172, 216, 240, 240, 260, 260, 287, 372, 375, 375, 434, 453, 484, 488, 488, 505, 505, 511, 511, 546, 553, 553, 567, 585, 585, 598, 598, 620, 658], "ζ = 3/4*": [28, 28, 65, 123, 123, 128, 134, 145, 145, 175, 175, 203, 241, 241, 264, 264, 286, 377, 377, 385, 427, 451, 482, 484, 484, 505, 505, 509, 509, 547, 555, 555, 570, 582, 582, 604, 604, 622, 659], "ζ = 3/2": [53, 53, 99, 101, 101, 128, 128, 138, 138, 176, 176, 185, 245, 245, 265, 265, 285, 379, 379, 403, 414, 449, 479, 479, 480, 505, 505, 508, 508, 547, 557, 557, 573, 580, 580, 608, 608, 624, 659]}}, "density_of_states": {"bin_width_cm-1": 40, "percent_of_modes": [1, 5, 5, 12, 9, 4, 4, 4, 2, 6, 2, 5, 9, 14, 8, 9, 0]}, "mean_frequency_cm-1": 364, "mean_frequency_by_element_cm-1": {"Sr": 156, "Pt": 196, "O": 479}, "debye_temperature_of_the_mean_frequency_K": 699, "widest_gap_cm-1": 15, "branch_groups": [{"branches": 21, "range_cm-1": [0, 434], "kinetic_energy_percent": {"Pt": 38, "O": 33, "Sr": 28}}, {"branches": 18, "range_cm-1": [449, 659], "kinetic_energy_percent": {"O": 95}}], "zero_point_energy_meV_per_atom": 67.7, "vibrational_free_energy_meV_per_atom": {"50 K": 67, "100 K": 66, "200 K": 56, "298 K": 40, "600 K": -46, "1000 K": -215}, "vibrational_entropy_J_per_K_mol_atoms": {"50 K": 1.5, "100 K": 5.2, "200 K": 12.7, "298 K": 19.4, "600 K": 34.3, "1000 K": 46.4}, "isochoric_heat_capacity_J_per_K_mol_atoms": {"50 K": 3.1, "100 K": 7.6, "200 K": 14.6, "298 K": 18.8, "600 K": 23.1, "1000 K": 24.2}, "isochoric_specific_heat_at_298_K_J_per_g_K": 0.275, "mean_on_site_force_constant_N_per_m": {"Sr": 146, "Pt": 644, "O": 232}, "rms_displacement_along_one_axis_at_298_K_Å": null, "rms_displacement_along_one_axis_at_0_K_Å": {"Sr": 0.038, "Pt": 0.026, "O": 0.052}, "rms_displacement_by_axis_at_298_K_Å": null}, "structure": {"cell": {"a": 6.322, "c": 16.121}, "sites": [["Sr", "6c", 0, 0, 0.3559], ["Pt", "9d", 0.5, 0, 0.5], ["O", "6c", 0, 0, 0.1082], ["O", "18h", 0.1471, 0.8529, 0.2327]], "relaxed_in": "r²SCAN", "starting_structure": "a calculated one, made by putting other elements into a structure from the Materials Project or the Crystallography Open Database and relaxing it with the learned potential PET-OMat"}, "ground_state": {"method": "r²SCAN", "program": "dft", "energy_above_hull_meV_per_atom": 0, "magnetic_order": "none"}, "notes_on_the_results": {"notes": ["The zone's boundary is listed only where a wave doubles the cell. The softest mode there has 57% of its kinetic energy on Pt, 26% on Sr and 17% on O, and moves the atoms mostly perpendicular to c. O moves furthest.", "In the interpolation, a few waves near zero frequency give 29% of the atoms' mass-weighted mean square displacement when warm. So the displacements at 298 K are unsettled and may be far off, and those at 0 K and the sums at 50 to 200 K are less sure than the rest.", "The dispersion's lines are in the reciprocal axes of the conventional cell, and run from Γ up to the wave that doubles the primitive cell. A point with * is interpolated, which is least sure for the lowest branches, and can make a real mode imaginary. At ζ = 0 the longitudinal modes have their shift for that direction. Here the interpolation may well make the lowest modes too soft.", "The remaining notes are on the crystal's structure and ground state.", "In our tests on compounds of Rh, Ir, Pd, Pt or Au with oxygen or a halogen, so narrow a gap in r²SCAN was typically 45 to 65% narrower than HSE06's, which may itself be too wide."]}, "run_times": {"this_property": ["r²SCAN single point (13 atoms, 400 k-points): 21 s on 4 vCPUs (AMD EPYC).", "r²SCAN single point, 42 runs: from 20 s (13 atoms, 400 k-points) to 60 s (26 atoms, 200 k-points) on 16 vCPUs (AMD EPYC), summing to 30 min.", "r²SCAN DFPT permittivity and Born charges with their ground state (13 atoms, 5×5×5 k-mesh, further k-points of its own for the field's response): 21 s on 16 vCPUs (AMD EPYC).", "phonopy, phonon spectrum and thermal properties from given force constants (13 atoms): 9 s on 4 vCPUs (Intel Xeon).", "phonopy, phonon density of states from given force constants (13 atoms): 5 s on 4 vCPUs (Intel Xeon).", "phonopy, phonon dispersion from given force constants (13 atoms): 1 s on 4 vCPUs (Intel Xeon).", "Together these used 8.2 vCPU-hours."]}}